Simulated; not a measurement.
{"subject": "A step of wet etching: the Si–N bond of Si(OH)₃–NHSiH₃, attacked in water by HO₂⁻, keeping its O–O bond, with 3 further water molecules", "context": "The cluster is a free molecule that stands for one site of silicon nitride, with no lattice to hold it. The etchant is met in the SC-1 clean. Clusters and etchants are crossed systematically, so this needn't be a workable etch, and one step's rate isn't a film's etch rate.", "cluster_smiles": "O[Si:1](O)(O)[NH:2][SiH3]", "etchant_smiles": "[O-:3]O", "numbered_atoms": "1 is the centre, 2 leaves it, and 3 or an atom like it attacks. Protons on N, O, S and halogens are free to move, so the names are of the starting forms.", "total_charge": -1, "method": {"search": "A learned potential (OrbMol-v2), with a correction for the solvent that we fitted to DFT, searched at random for the complexes, intermediates and saddles, with protons passing directly or by way of the other molecules. It kept only paths on which the named etchant breaks the named bond, though a water may bind the centre too, and which leave the cluster's other bonds whole. So an attack by another of the molecules, on another bond or on a capping group may be faster. Most of that search ran on a quicker network that we taught to copy the potential, which then refined the lowest. All structures are closed shells, so no path by way of radicals, or of the solid's own electrons and holes, was searched.", "structures_and_vibrations": "B3LYP-D4 in PySCF, in a C-PCM continuum of water with SMD's radii (but at least 2 Å for metals), then converged the lowest candidates, followed each saddle downhill to both its ends by relaxations in short steps, and gave the vibrations, by differences of its forces. Its basis is def2-SVP on H to F, and def2-TZVP on heavier atoms without the main groups' f functions, with diffuse functions on N, chalcogens and halogens. Every structure, vibration and energy here is from DFT or beyond. ", "energies": "Final energies are single points by PySCF, in the def2-TZVPD basis with density fitting, in SMD's continuum of water at 25 °C, with SMD18's radii for Br and I and at least 2 Å for each metal. Elements past Kr have def2's scalar-relativistic core potentials, and there is no other relativity, no spin–orbit coupling and no counterpoise correction. The second continuum is C-PCM, with 1.2 times the van der Waals radii (1.32 Å for H, and at least 2.4 Å for metals) and no surface tensions. The values in a vacuum are on the same structures. There most ions with two or more negative charges don't bind their last electrons, which only the basis holds in. CCSD(T) is a composite estimate of its basis limit in a vacuum, with ωB97M-V's solvation energy added: Hartree–Fock in quadruple zeta, MP2's correlation extrapolated from triple and quadruple zeta (both by PySCF), and Psi4's DLPNO-CCSD(T) less its local MP2 in triple zeta, with its normal cut-offs, but for a tight one on pairs and looser ones on triples. The bases are jun-cc-pV(n+d)Z for H, B to F and Al to Cl, cc-pwCVnZ for the d block, and aug-cc-pwCVnZ less its highest diffuse shell for the heavier p block, with core potentials from Cu on. The d block's outer cores and the heavier p block's d shells are correlated, and other cores are frozen. On 14 small reactions of ours, the local approximation was 0.014 eV (0.6% of their mean size) from canonical CCSD(T) on average, and at most 0.04 eV (3%), and bound every complex a little too weakly.", "charges_and_bond_orders": "Charges, Wiberg's bond orders (both in intrinsic atomic orbitals) and frontier levels are ωB97M-V's in SMD. Atoms are numbered by their lines in that point's own structure, and angles are in degrees.", "free_energies": "A free energy adds to each method's energy the zero-point and thermal terms of a rigid rotor and harmonic oscillator, with Grimme's free-rotor entropy for soft modes, at 1 mol/L. Each state is the lowest arrangement that was found for it, with no symmetry number or entropy of conformers, so values are for one bond. Changes of conformer and of hydrogen bonds, the moves of protons away from an intermediate's centre or within the reactants' and products' complexes, and a metal's uptake of water are all taken to be fast.", "barriers_and_rates": "The barrier is the largest rise in free energy along the path, from the separate reactants, their complex, or any intermediate that is reached before that rise's top. B3LYP-D4, with estimated thermal terms, judges which minima off the path are so reached. But where such a minimum seemed deep enough to raise the barrier, and its way in lay within about 30 kJ/mol of that top, ωB97M-V at 25 °C settles it for all methods. Every method's barrier is along the path that is lowest by ωB97M-V, which needn't be its own lowest. Rates are Eyring's, with no tunnelling or recrossing. The continuum is that of pure water at 25 °C at every temperature, which is a rough stand-in for a hot or concentrated bath, and its own entropy is counted in the energy. Bringing molecules together costs a gas's entropy here, so a barrier from the separate reactants probably grows too fast with temperature, by roughly 15 kJ/mol in 100 K, and these rates give no reliable activation energy."}, "known_errors": "These calculations missed their check against measurements, in every method. On 31 measured rates of molecules in water, ωB97M-V's barriers are 13 kJ/mol (17%) off on average, which is over a hundredfold in rate. It orders 49 of 53 clearly different pairs of molecules' rates rightly, but its differences are about as far off as the measured ones are large. Against 19 etch rates of Si, Ge and their compounds, each taken as one site's barrier, it's 27 kJ/mol (30%) off, and orders only 16 of 21 clear pairs rightly, so it doesn't predict selectivities. Its 22 activation energies are 30 kJ/mol (51%) too low on average. No molecule tested an oxidation, fluoride's attack on Si, or any bond of Si or Ge but Si–O, and nothing tested HfO₂, ZrO₂, a low-k film or any III–V compound but AlN. For Si–N bonds, ωB97M-V's barriers are 38 kJ/mol (40%) too low on average against six etch rates of silicon nitride, and they wrongly make it faster than silica in dilute HF. In our own tests, three new searches in place of the one, with an earlier and less thorough way of following them up, moved 102 barriers by 4 kJ/mol (6%) on average, 13 of them by over 10, and by at most 26. Converging and vibrating the structures again in a triple-zeta basis on every atom moved 21 smaller cases' barriers by 1.2 kJ/mol (1.4%) on average, and by at most 4. The forces leave out the grid's response. Adding it, on a finer grid, moved 34 structures' free energies by 0.3 kJ/mol on average (0.4% of a typical barrier), and by at most 3.", "separate_reactants": {"about": "The zero of every level is the cluster alone at 1 mol/L, and the etchant together with its waters at 1 mol/L, each in the continuum. The etchant's waters are arranged as in a further search, for forms with fewer hydrogen bonds, whose softer vibrations lower the free energy. ", "cluster": {"centre": "Si2", "centre's_charge": 1.91, "centre's_neighbours": [{"atoms": "Si2–N5", "group": "NH(Si), which leaves", "length_ang": 1.702, "bond_order": 0.78, "charge": -1.22, "hydrogen_bonds_accepted": 0}, {"atoms": "Si2–O1", "group": "OH", "length_ang": 1.643, "bond_order": 0.74, "charge": -0.91, "hydrogen_bonds_accepted": 0, "angle_from_the_leaving_atom": 114}, {"atoms": "Si2–O3", "group": "OH", "length_ang": 1.643, "bond_order": 0.74, "charge": -0.91, "hydrogen_bonds_accepted": 0, "angle_from_the_leaving_atom": 103}, {"atoms": "Si2–O4", "group": "OH", "length_ang": 1.643, "bond_order": 0.74, "charge": -0.91, "hydrogen_bonds_accepted": 0, "angle_from_the_leaving_atom": 115}], "highest_filled_eV": -9.897, "lowest_empty_eV": 0.642}, "etchant_with_its_waters": {"molecules": "HO₂⁻ + 3 H₂O", "highest_filled_eV": -8.871, "imaginary_modes_counted_as_real_per_cm": ["54i"]}}, "mechanism": "associative: the centre takes a new group, and the bond breaks afterwards", "lowest_path_found": [{"point": "the reactants' complex", "molecules": "Si₂H₆NO₃⁻ + H₂O₂ + 3 H₂O", "free_energy_at_25_C_kJ_per_mol": {"ωB97M-V": 0.4, "PBE0-D3(BJ)": -5.2, "r²SCAN-D4": -7.2, "LC-ωPBE-D3(BJ)": 2.7, "CCSD(T)": 3.0, "ωB97M-V in C-PCM": -4.7}, "energy_without_thermal_terms_by_ωB97M-V_kJ_per_mol": -75.4, "centre": "Si2", "centre's_charge": 1.85, "centre's_neighbours": [{"atoms": "Si2–N5", "group": "NH(Si), which leaves", "length_ang": 1.723, "bond_order": 0.73, "charge": -1.21, "hydrogen_bonds_accepted": 0}, {"atoms": "Si2–O1", "group": "OH", "length_ang": 1.664, "bond_order": 0.71, "charge": -0.92, "hydrogen_bonds_accepted": 0, "angle_from_the_leaving_atom": 105}, {"atoms": "Si2–O3", "group": "O", "length_ang": 1.602, "bond_order": 0.9, "charge": -1.03, "hydrogen_bonds_accepted": 3, "angle_from_the_leaving_atom": 116}, {"atoms": "Si2–O4", "group": "OH", "length_ang": 1.66, "bond_order": 0.7, "charge": -0.94, "hydrogen_bonds_accepted": 0, "angle_from_the_leaving_atom": 105}]}, {"point": "saddle 1", "what": "Between the two ends of its descents, Si2–O7 forms.", "unstable_mode_per_cm": "137i", "that_mode_mostly_changes": ["Si2–O7"], "free_energy_at_25_C_kJ_per_mol": {"ωB97M-V": 43.4, "PBE0-D3(BJ)": 45.6, "r²SCAN-D4": 38.2, "LC-ωPBE-D3(BJ)": 52.0, "CCSD(T)": 49.0, "ωB97M-V in C-PCM": 39.3}, "energy_without_thermal_terms_by_ωB97M-V_kJ_per_mol": -42.7, "centre": "Si2", "centre's_charge": 1.85, "centre's_neighbours": [{"atoms": "Si2–N5", "group": "NH(Si), which leaves", "length_ang": 1.735, "bond_order": 0.71, "charge": -1.18, "hydrogen_bonds_accepted": 1}, {"atoms": "Si2–O1", "group": "OH", "length_ang": 1.649, "bond_order": 0.75, "charge": -0.94, "hydrogen_bonds_accepted": 0, "angle_from_the_leaving_atom": 118}, {"atoms": "Si2–O3", "group": "OH", "length_ang": 1.663, "bond_order": 0.72, "charge": -0.93, "hydrogen_bonds_accepted": 0, "angle_from_the_leaving_atom": 118}, {"atoms": "Si2–O4", "group": "OH", "length_ang": 1.677, "bond_order": 0.67, "charge": -0.93, "hydrogen_bonds_accepted": 0, "angle_from_the_leaving_atom": 97}, {"atoms": "Si2–O7", "group": "O(O)", "length_ang": 2.406, "bond_order": 0.2, "charge": -0.6, "hydrogen_bonds_accepted": 1, "angle_from_the_leaving_atom": 83}]}, {"point": "intermediate 1", "what": "an adduct", "molecules": "Si₂H₈NO₅⁻ + 3 H₂O", "free_energy_at_25_C_kJ_per_mol": {"ωB97M-V": 19.6, "PBE0-D3(BJ)": 25.1, "r²SCAN-D4": 17.2, "LC-ωPBE-D3(BJ)": 28.0, "CCSD(T)": 22.4, "ωB97M-V in C-PCM": 12.6}, "energy_without_thermal_terms_by_ωB97M-V_kJ_per_mol": -67.5, "centre": "Si2", "centre's_charge": 1.82, "centre's_neighbours": [{"atoms": "Si2–N5", "group": "NH(Si), which leaves", "length_ang": 1.744, "bond_order": 0.72, "charge": -1.19, "hydrogen_bonds_accepted": 0}, {"atoms": "Si2–O1", "group": "OH", "length_ang": 1.759, "bond_order": 0.55, "charge": -0.95, "hydrogen_bonds_accepted": 0, "angle_from_the_leaving_atom": 92}, {"atoms": "Si2–O3", "group": "OH", "length_ang": 1.703, "bond_order": 0.64, "charge": -0.89, "hydrogen_bonds_accepted": 1, "angle_from_the_leaving_atom": 119}, {"atoms": "Si2–O4", "group": "OH", "length_ang": 1.689, "bond_order": 0.69, "charge": -0.93, "hydrogen_bonds_accepted": 0, "angle_from_the_leaving_atom": 124}, {"atoms": "Si2–O7", "group": "O(O)", "length_ang": 1.848, "bond_order": 0.47, "charge": -0.55, "hydrogen_bonds_accepted": 1, "angle_from_the_leaving_atom": 85}]}, {"point": "saddle 2", "what": "Between the two ends of its descents, H19 moves from O8 to N5.", "unstable_mode_per_cm": "926i", "that_mode_mostly_changes": ["O8–H19", "N5–H19"], "free_energy_at_25_C_kJ_per_mol": {"ωB97M-V": 52.3, "PBE0-D3(BJ)": 47.2, "r²SCAN-D4": 35.8, "LC-ωPBE-D3(BJ)": 54.5, "CCSD(T)": 55.4, "ωB97M-V in C-PCM": 50.7}, "energy_without_thermal_terms_by_ωB97M-V_kJ_per_mol": -29.6, "centre": "Si2", "centre's_charge": 1.82, "centre's_neighbours": [{"atoms": "Si2–N5", "group": "NH₂(Si), which leaves", "length_ang": 1.907, "bond_order": 0.49, "charge": -1.06, "hydrogen_bonds_accepted": 0}, {"atoms": "Si2–O1", "group": "OH", "length_ang": 1.74, "bond_order": 0.61, "charge": -0.95, "hydrogen_bonds_accepted": 0, "angle_from_the_leaving_atom": 176}, {"atoms": "Si2–O3", "group": "OH", "length_ang": 1.699, "bond_order": 0.66, "charge": -0.9, "hydrogen_bonds_accepted": 1, "angle_from_the_leaving_atom": 88}, {"atoms": "Si2–O4", "group": "OH", "length_ang": 1.678, "bond_order": 0.69, "charge": -0.9, "hydrogen_bonds_accepted": 0, "angle_from_the_leaving_atom": 89}, {"atoms": "Si2–O7", "group": "O(O)", "length_ang": 1.739, "bond_order": 0.62, "charge": -0.57, "hydrogen_bonds_accepted": 1, "angle_from_the_leaving_atom": 88}], "other_changing_bonds": [{"atoms": "N5–H19", "length_ang": 1.251, "bond_order": 0.45}, {"atoms": "O8–H19", "length_ang": 1.24, "bond_order": 0.39}]}, {"point": "intermediate 2", "what": "an adduct", "molecules": "Si₂H₈NO₅⁻ + 3 H₂O", "free_energy_at_25_C_kJ_per_mol": {"ωB97M-V": 35.4, "PBE0-D3(BJ)": 38.3, "r²SCAN-D4": 24.7, "LC-ωPBE-D3(BJ)": 40.5, "CCSD(T)": 39.9, "ωB97M-V in C-PCM": 33.1}, "energy_without_thermal_terms_by_ωB97M-V_kJ_per_mol": -49.7, "centre": "Si2", "centre's_charge": 1.84, "centre's_neighbours": [{"atoms": "Si2–N5", "group": "NH₂(Si), which leaves", "length_ang": 2.051, "bond_order": 0.36, "charge": -0.94, "hydrogen_bonds_accepted": 0}, {"atoms": "Si2–O1", "group": "OH", "length_ang": 1.682, "bond_order": 0.68, "charge": -0.93, "hydrogen_bonds_accepted": 0, "angle_from_the_leaving_atom": 84}, {"atoms": "Si2–O3", "group": "OH", "length_ang": 1.667, "bond_order": 0.72, "charge": -0.94, "hydrogen_bonds_accepted": 0, "angle_from_the_leaving_atom": 85}, {"atoms": "Si2–O4", "group": "OH", "length_ang": 1.667, "bond_order": 0.7, "charge": -0.93, "hydrogen_bonds_accepted": 0, "angle_from_the_leaving_atom": 84}, {"atoms": "Si2–O7", "group": "O(O)", "length_ang": 1.746, "bond_order": 0.6, "charge": -0.64, "hydrogen_bonds_accepted": 0, "angle_from_the_leaving_atom": 173}]}, {"point": "saddle 3", "what": "Between the two ends of its descents, H14 moves from O4 to O11.", "unstable_mode_per_cm": "794i", "that_mode_mostly_changes": ["O11–H14", "O4–H14"], "free_energy_at_25_C_kJ_per_mol": {"ωB97M-V": 41.7, "PBE0-D3(BJ)": 40.4, "r²SCAN-D4": 27.6, "LC-ωPBE-D3(BJ)": 45.0, "CCSD(T)": 47.5, "ωB97M-V in C-PCM": 37.9}, "energy_without_thermal_terms_by_ωB97M-V_kJ_per_mol": -37.7, "centre": "Si2", "centre's_charge": 1.83, "centre's_neighbours": [{"atoms": "Si2–N5", "group": "NH₂(Si), which leaves", "length_ang": 2.046, "bond_order": 0.36, "charge": -0.94, "hydrogen_bonds_accepted": 0}, {"atoms": "Si2–O1", "group": "OH", "length_ang": 1.681, "bond_order": 0.68, "charge": -0.93, "hydrogen_bonds_accepted": 0, "angle_from_the_leaving_atom": 84}, {"atoms": "Si2–O3", "group": "OH", "length_ang": 1.681, "bond_order": 0.68, "charge": -0.92, "hydrogen_bonds_accepted": 0, "angle_from_the_leaving_atom": 84}, {"atoms": "Si2–O4", "group": "OH", "length_ang": 1.632, "bond_order": 0.8, "charge": -0.99, "hydrogen_bonds_accepted": 1, "angle_from_the_leaving_atom": 89}, {"atoms": "Si2–O7", "group": "O(O)", "length_ang": 1.785, "bond_order": 0.55, "charge": -0.6, "hydrogen_bonds_accepted": 0, "angle_from_the_leaving_atom": 171}], "other_changing_bonds": [{"atoms": "O4–H14", "length_ang": 1.186, "bond_order": 0.45}, {"atoms": "O11–H14", "length_ang": 1.239, "bond_order": 0.41}]}, {"point": "intermediate 3", "what": "an adduct", "molecules": "Si₂H₈NO₅⁻ + 3 H₂O", "free_energy_at_25_C_kJ_per_mol": {"ωB97M-V": 32.4, "PBE0-D3(BJ)": 35.2, "r²SCAN-D4": 24.8, "LC-ωPBE-D3(BJ)": 36.5, "CCSD(T)": 37.3, "ωB97M-V in C-PCM": 31.3}, "energy_without_thermal_terms_by_ωB97M-V_kJ_per_mol": -49.1, "centre": "Si2", "centre's_charge": 1.81, "centre's_neighbours": [{"atoms": "Si2–N5", "group": "NH₂(Si), which leaves", "length_ang": 2.083, "bond_order": 0.34, "charge": -0.94, "hydrogen_bonds_accepted": 0}, {"atoms": "Si2–O1", "group": "OH", "length_ang": 1.683, "bond_order": 0.69, "charge": -0.93, "hydrogen_bonds_accepted": 0, "angle_from_the_leaving_atom": 84}, {"atoms": "Si2–O3", "group": "O", "length_ang": 1.614, "bond_order": 0.85, "charge": -1.04, "hydrogen_bonds_accepted": 3, "angle_from_the_leaving_atom": 90}, {"atoms": "Si2–O4", "group": "OH", "length_ang": 1.685, "bond_order": 0.67, "charge": -0.91, "hydrogen_bonds_accepted": 0, "angle_from_the_leaving_atom": 83}, {"atoms": "Si2–O7", "group": "O(O)", "length_ang": 1.797, "bond_order": 0.53, "charge": -0.59, "hydrogen_bonds_accepted": 0, "angle_from_the_leaving_atom": 169}]}, {"point": "saddle 4", "what": "Between the two ends of its descents, Si2–N5 breaks.", "unstable_mode_per_cm": "177i", "that_mode_mostly_changes": ["Si2–N5"], "free_energy_at_25_C_kJ_per_mol": {"ωB97M-V": 28.3, "PBE0-D3(BJ)": 32.9, "r²SCAN-D4": 22.4, "LC-ωPBE-D3(BJ)": 35.7, "CCSD(T)": 34.0, "ωB97M-V in C-PCM": 24.9}, "energy_without_thermal_terms_by_ωB97M-V_kJ_per_mol": -44.6, "note": "By ωB97M-V, with the thermal terms, it lies under a neighbouring minimum, and so is no barrier from that side.", "centre": "Si2", "centre's_charge": 1.84, "centre's_neighbours": [{"atoms": "Si2–N5", "group": "NH₂(Si), which leaves", "length_ang": 2.392, "bond_order": 0.2, "charge": -0.97, "hydrogen_bonds_accepted": 0}, {"atoms": "Si2–O1", "group": "O", "length_ang": 1.599, "bond_order": 0.89, "charge": -1.03, "hydrogen_bonds_accepted": 3, "angle_from_the_leaving_atom": 85}, {"atoms": "Si2–O3", "group": "OH", "length_ang": 1.669, "bond_order": 0.69, "charge": -0.92, "hydrogen_bonds_accepted": 0, "angle_from_the_leaving_atom": 80}, {"atoms": "Si2–O4", "group": "OH", "length_ang": 1.669, "bond_order": 0.7, "charge": -0.91, "hydrogen_bonds_accepted": 0, "angle_from_the_leaving_atom": 80}, {"atoms": "Si2–O7", "group": "O(O)", "length_ang": 1.757, "bond_order": 0.57, "charge": -0.59, "hydrogen_bonds_accepted": 0, "angle_from_the_leaving_atom": 170}], "other_imaginary_modes_counted_as_real_per_cm": ["14i"]}, {"point": "the products' complex", "molecules": "SiH₃O₅⁻ + SiH₅N + 3 H₂O", "free_energy_at_25_C_kJ_per_mol": {"ωB97M-V": -10.6, "PBE0-D3(BJ)": -13.7, "r²SCAN-D4": -20.8, "LC-ωPBE-D3(BJ)": -4.8, "CCSD(T)": -9.3, "ωB97M-V in C-PCM": -15.7}, "energy_without_thermal_terms_by_ωB97M-V_kJ_per_mol": -84.7, "centre": "Si2", "centre's_charge": 1.88, "centre's_neighbours": [{"atoms": "Si2–N5", "group": "NH₂(Si), which leaves", "length_ang": 3.722, "bond_order": 0, "charge": -1.01, "hydrogen_bonds_accepted": 1}, {"atoms": "Si2–O1", "group": "O", "length_ang": 1.587, "bond_order": 0.93, "charge": -1.05, "hydrogen_bonds_accepted": 3}, {"atoms": "Si2–O3", "group": "OH", "length_ang": 1.654, "bond_order": 0.7, "charge": -0.93, "hydrogen_bonds_accepted": 0}, {"atoms": "Si2–O4", "group": "OH", "length_ang": 1.634, "bond_order": 0.77, "charge": -0.95, "hydrogen_bonds_accepted": 0}, {"atoms": "Si2–O7", "group": "O(O)", "length_ang": 1.701, "bond_order": 0.61, "charge": -0.58, "hydrogen_bonds_accepted": 0}]}], "barrier": {"at_25_C_kJ_per_mol": {"ωB97M-V": 52.3, "PBE0-D3(BJ)": 52.5, "r²SCAN-D4": 45.4, "LC-ωPBE-D3(BJ)": 54.5, "CCSD(T)": 55.4, "ωB97M-V in C-PCM": 55.4}, "range_over_the_methods_kJ_per_mol": 10.0, "that_range_as_percent_of_ωB97M-V's_barrier": 19, "by_ωB97M-V_it_runs": "from the separate reactants to saddle 2", "its_parts_by_ωB97M-V_kJ_per_mol": {"energy_in_a_vacuum": -111.4, "the_continuum": 81.8, "zero_point_energy": 14.7, "thermal_enthalpy": -9.5, "minus_T_times_entropy": 76.8}, "the_same_rise_by_the_structures'_B3LYP-D4_kJ_per_mol": 62.7}, "rates": [{"celsius": 25, "barrier_by_ωB97M-V_kJ_per_mol": 52.3, "log10_of_the_rate_per_second_with_1_mol_per_L_of_etchant": {"ωB97M-V": 3.6, "PBE0-D3(BJ)": 3.6, "r²SCAN-D4": 4.8, "LC-ωPBE-D3(BJ)": 3.2, "CCSD(T)": 3.1, "ωB97M-V in C-PCM": 3.1}, "log10_of_the_dilute_rate_constant_from_the_separate_reactants_by_ωB97M-V_L_per_mol_s": 3.6}, {"celsius": 80, "barrier_by_ωB97M-V_kJ_per_mol": 65.7, "log10_of_the_rate_per_second_with_1_mol_per_L_of_etchant": {"ωB97M-V": 3.2, "PBE0-D3(BJ)": 3.9, "r²SCAN-D4": 5.3, "LC-ωPBE-D3(BJ)": 2.8, "CCSD(T)": 2.7, "ωB97M-V in C-PCM": 3.4}}], "net_reaction": {"about": "That bond's reaction with the neutral reagent, between separate molecules in the continuum with no explicit water, each at 1 mol/L but for water, which is pure. Against eight measured equilibria, ωB97M-V's net reactions are 28 kJ/mol (109%) too favourable for the four in which HF replaces a borate's OH, and 6 (47%) off on average for the rest.", "smiles": "OO + O[Si](O)(O)N[SiH3] >> N[SiH3] + OO[Si](O)(O)O", "free_energy_at_25_C_kJ_per_mol": {"ωB97M-V": -13.7, "PBE0-D3(BJ)": -10.0, "r²SCAN-D4": -18.6, "LC-ωPBE-D3(BJ)": -7.4, "CCSD(T)": -13.6, "ωB97M-V in C-PCM": -18.7}, "energy_without_thermal_terms_by_ωB97M-V_kJ_per_mol": -7.6}, "other_saddles_or_held_points": {"about": "These are the structures' own B3LYP-D4 energies, with no thermal terms, above the reactants' complex. None is on the paths above.", "list": [{"between": ["the reactants' complex", "intermediate 3"], "is_a_saddle": true, "energy_kJ_per_mol": 72.7, "changing_bonds_ang": ["Si–O 2.45"]}, {"between": ["intermediate 3", "intermediate 1"], "is_a_saddle": true, "energy_kJ_per_mol": 78.9, "changing_bonds_ang": ["N–H 1.21", "O–H 1.32", "O–H 1.62"]}]}, "starts_in_the_search": 9458, "series": ["Si–NHSiH₃, with NH₂ or OH on the centre, in which what changes is the number of OH groups on the centre", "Si–NHSiH₃, with OH or F on the centre, in which what changes is the number of F groups on the centre", "Si(OH)–NHSiH₃, with OH or NHSiH₃ on the centre, in which what changes is the number of NHSiH₃ groups on the centre", "Si(OH)₃ bound to N, in which what changes is the group that leaves", "Si(OH)₃ bound to SiH₃ through a bridge, in which what changes is the bridge", "Si(OH)₃–NHSiH₃ with each etchant"], "structures_ang": {"the separate cluster": ["O 0.000 -0.064 -2.437", "Si -0.489 0.270 -0.905", "O 0.130 1.678 -0.326", "O -2.114 0.338 -1.137", "N 0.019 -0.865 0.258", "Si 0.918 -0.615 1.723", "H 0.947 -0.204 -2.588", "H -0.049 2.507 -0.793", "H -2.675 0.465 -0.358", "H -0.240 -1.836 0.075", "H 2.266 -0.049 1.460", "H 1.068 -1.937 2.377", "H 0.219 0.311 2.650"], "the reactants' complex": ["O 1.557 -0.361 2.514", "Si 0.758 -0.376 1.054", "O -0.454 0.672 1.043", "O 0.213 -1.918 0.768", "N 1.979 -0.119 -0.134", "Si 2.338 -1.083 -1.521", "O -2.780 -0.391 0.604", "O -2.366 -1.526 -0.191", "O -0.803 1.948 -1.238", "O -0.947 2.131 3.208", "O -1.767 -0.268 -2.474", "H 1.006 -0.210 3.297", "H -1.888 0.054 0.824", "H -0.706 -1.950 0.418", "H 2.530 0.735 -0.045", "H 3.362 -0.364 -2.322", "H 2.875 -2.425 -1.171", "H 1.145 -1.312 -2.379", "H -2.184 -1.114 -1.087", "H -0.621 1.504 -0.352", "H -1.011 -0.732 -2.867", "H -0.737 1.594 2.390", "H -0.182 2.714 3.322", "H -1.382 0.568 -2.096", "H 0.064 2.229 -1.564"], "saddle 1": ["O 2.286 0.322 -0.007", "Si 1.101 0.673 -1.098", "O 1.286 -0.008 -2.604", "O 1.414 2.283 -1.444", "N -0.509 0.896 -0.490", "Si -1.526 2.275 -0.788", "O 0.590 -1.646 -0.710", "O 1.475 -2.165 0.336", "O -0.207 0.880 2.397", "O -1.805 -2.280 0.076", "O -0.331 -1.910 2.418", "H 2.235 -0.616 0.301", "H 1.207 -0.975 -2.523", "H 2.258 2.481 -1.871", "H -1.024 0.025 -0.362", "H -1.644 2.632 -2.226", "H -2.880 1.931 -0.283", "H -1.037 3.471 -0.060", "H 0.908 -2.121 1.149", "H -0.241 0.958 1.413", "H 0.681 1.186 2.637", "H -0.878 -2.099 -0.301", "H -2.030 -3.181 -0.198", "H -1.027 -2.083 1.744", "H -0.302 -0.928 2.494"], "intermediate 1": ["O 0.770 -2.213 -1.432", "Si 0.140 -0.609 -1.078", "O -0.856 -1.234 0.153", "O -0.554 -0.489 -2.614", "N 1.729 -0.013 -0.677", "Si 3.154 -0.973 -0.589", "O -0.435 1.092 -0.641", "O -1.792 1.396 -1.048", "O 0.124 2.293 1.691", "O -1.184 -0.019 2.565", "O -3.311 1.055 1.202", "H 0.965 -2.358 -2.367", "H -0.821 -2.201 0.183", "H -1.127 0.289 -2.696", "H 1.833 0.966 -0.420", "H 4.252 -0.063 -0.150", "H 3.096 -2.080 0.402", "H 3.584 -1.563 -1.886", "H -2.333 1.217 -0.233", "H -0.048 1.889 0.796", "H 1.089 2.324 1.771", "H -0.646 0.797 2.452", "H -1.002 -0.524 1.732", "H -2.639 0.643 1.803", "H -3.991 0.375 1.082"], "saddle 2": ["O 1.213 0.842 -2.287", "Si 1.086 0.374 -0.616", "O 0.317 1.809 -0.128", "O 2.751 0.209 -0.488", "N 0.919 -0.262 1.173", "Si 2.292 -0.674 2.182", "O 0.093 -0.957 -1.131", "O -0.356 -1.877 -0.084", "O -2.177 0.103 -2.394", "O -2.727 -1.132 0.870", "O -2.500 1.528 0.120", "H 0.371 0.946 -2.750", "H 0.276 2.464 -0.840", "H 3.226 0.374 -1.315", "H 0.250 0.317 1.689", "H 3.230 0.455 2.385", "H 3.004 -1.834 1.604", "H 1.766 -1.064 3.518", "H 0.249 -1.249 0.797", "H -2.429 0.695 -1.656", "H -1.403 -0.375 -2.024", "H -1.870 -1.440 0.452", "H -3.427 -1.524 0.328", "H -1.528 1.657 0.127", "H -2.624 0.613 0.467"], "intermediate 2": ["O 0.806 -1.861 0.873", "Si 0.030 -0.378 0.698", "O -1.574 -0.244 1.130", "O 0.922 1.027 0.597", "N 0.394 -0.208 2.710", "Si 2.055 0.274 3.182", "O -0.170 -0.691 -1.009", "O -0.859 0.376 -1.749", "O 1.128 1.986 -2.018", "O -0.800 -0.741 -4.140", "O -3.272 -0.230 -1.099", "H 0.887 -2.348 0.040", "H -2.220 -0.318 0.393", "H 1.103 1.364 -0.308", "H 0.125 -1.098 3.142", "H 2.306 -0.244 4.549", "H 3.031 -0.322 2.251", "H 2.125 1.748 3.193", "H 1.797 1.537 -2.556", "H -0.836 -0.291 -3.239", "H 0.316 1.370 -2.025", "H -0.282 0.476 3.066", "H -1.195 -0.102 -4.751", "H -3.462 -1.107 -1.463", "H -2.357 0.024 -1.467"], "saddle 3": ["O 0.113 -2.434 -1.015", "Si 0.247 -1.076 -0.034", "O 1.739 -0.624 0.594", "O -0.971 0.009 0.029", "N 0.926 -0.175 -1.742", "Si 2.613 -0.517 -2.244", "O -0.216 -2.092 1.358", "O -0.148 -1.374 2.623", "O -2.048 2.880 1.950", "O -0.615 2.565 -0.513", "O -2.205 0.162 2.106", "H -0.156 -3.236 -0.544", "H 1.845 -0.879 1.523", "H -1.630 0.062 1.013", "H 0.261 -0.422 -2.483", "H 2.703 -0.339 -3.713", "H 3.494 0.455 -1.568", "H 2.959 -1.908 -1.895", "H -1.160 2.778 -1.285", "H -2.176 1.903 2.072", "H -1.561 2.931 1.101", "H 0.802 0.835 -1.603", "H -0.764 1.585 -0.351", "H -3.066 -0.275 2.037", "H -0.986 -0.811 2.585"], "intermediate 3": ["O -0.059 0.441 -2.030", "Si -0.087 0.776 -0.381", "O 0.933 -0.034 0.573", "O -1.377 1.631 0.287", "N -1.434 -0.811 -0.306", "Si -3.107 -0.504 -0.849", "O 0.785 2.340 -0.531", "O 2.043 2.209 -1.252", "O -0.192 -1.238 2.623", "O 1.706 -2.426 -0.262", "O 3.234 1.060 0.912", "H 0.558 1.017 -2.504", "H -1.223 2.583 0.376", "H 0.270 -0.740 1.879", "H -1.423 -1.123 0.673", "H -3.697 -1.782 -1.319", "H -3.099 0.464 -1.962", "H -3.880 0.000 0.304", "H 1.267 -3.051 0.334", "H 2.336 0.575 0.844", "H -0.511 -0.549 3.223", "H -0.994 -1.571 -0.833", "H 1.400 -1.522 0.051", "H 3.903 0.394 0.697", "H 2.648 1.861 -0.545"], "saddle 4": ["O -0.037 -0.314 1.057", "Si -0.870 0.058 -0.257", "O -1.181 -1.125 -1.392", "O -0.773 1.629 -0.812", "N 1.242 -0.028 -1.376", "Si 1.343 0.765 -2.938", "O -2.543 0.063 0.280", "O -2.785 1.073 1.298", "O -1.440 -0.280 3.233", "O 2.168 1.046 1.554", "O 1.326 -2.592 1.097", "H -0.836 -0.373 2.422", "H -2.096 -1.444 -1.390", "H -1.566 2.151 -0.612", "H 1.869 0.375 -0.675", "H 0.100 0.525 -3.705", "H 2.483 0.252 -3.746", "H 1.541 2.213 -2.710", "H -2.444 0.624 2.119", "H -1.791 -1.167 3.398", "H 0.792 -1.745 1.058", "H 1.922 1.982 1.572", "H 1.307 0.557 1.384", "H 0.837 -3.213 0.538", "H 1.433 -1.032 -1.398"], "the products' complex": ["O -0.476 -0.145 0.969", "Si -1.564 -0.172 -0.186", "O -2.034 -1.684 -0.664", "O -1.174 0.637 -1.551", "N 1.534 0.806 -2.003", "Si 2.143 -0.778 -2.391", "O -3.053 0.459 0.343", "O -2.891 1.816 0.847", "O -1.530 1.065 3.067", "O 1.688 1.395 0.976", "O 0.895 -2.352 1.564", "H -1.055 0.520 2.370", "H -2.162 -2.345 0.033", "H -0.196 0.723 -1.762", "H 1.770 1.153 -1.064", "H 1.618 -1.723 -1.376", "H 3.628 -0.886 -2.403", "H 1.639 -1.146 -3.736", "H -2.527 1.652 1.761", "H -1.986 0.423 3.631", "H 0.375 -1.531 1.331", "H 1.394 2.289 1.204", "H 0.852 0.845 0.972", "H 1.382 -2.561 0.754", "H 1.731 1.540 -2.686"]}, "run_times": ["search by a learned potential (OrbMol-v2) plus a model of solvation (25 atoms): 487 s on 32 vCPUs (AMD EPYC).", "convergence of saddles, with the descents to their ends, by B3LYP-D4 in C-PCM water, in PySCF, 6 runs (25 atoms): 431 to 806 s each on 8 vCPUs (AMD EPYC, Intel Xeon).", "relaxation of the lowest candidates by B3LYP-D4 in C-PCM water, in PySCF, 5 runs (25 atoms): 319 to 380 s each on 8 vCPUs (AMD EPYC).", "vibrations by B3LYP-D4 in C-PCM water, in PySCF, 9 runs (25 atoms): 601 to 1,026 s each on 16 vCPUs (AMD EPYC, Intel Xeon).", "def2-TZVPD single points in PySCF, in four functionals in SMD water, and in ωB97M-V also in C-PCM and a vacuum, 16 runs (4 to 25 atoms): 22 to 1,038 s each on 4 vCPUs (AMD EPYC, Intel Xeon).", "search by a learned potential (OrbMol-v2) plus a model of solvation, 2 runs (12 to 13 atoms): 157 to 329 s each on 16 vCPUs (AMD EPYC).", "relaxation of the lowest candidates by B3LYP-D4 in C-PCM water, in PySCF, 5 runs (4 to 13 atoms): 19 to 172 s each on 4 vCPUs (AMD EPYC).", "vibrations by B3LYP-D4 in C-PCM water, in PySCF, 5 runs (4 to 13 atoms): 13 to 272 s each on 4 vCPUs (AMD EPYC).", "search by a learned potential (OrbMol-v2) plus a model of solvation, 3 runs (4 to 10 atoms): 22 to 228 s each on 4 vCPUs (AMD EPYC)."]}